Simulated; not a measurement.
{"formula": "NaAuIn2", "space_group": "Cmcm", "property": "Bader charges", "method": {"name": "r²SCAN, with Bader's analysis of the density", "program": "our DFT code", "known_error": "In our tests on over 100 crystals, our DFT code's and VASP's mean charges of an element differed by 0.01 e in the median, and by about 0.3 e at most, in perchlorates, where our DFT code's match a calculation with all the electrons."}, "notes": ["A Bader charge is not an oxidation state: in a salt it's usually smaller, and in an alloy it also counts how the atoms share the space.", "Our own script averages the atoms' charges, and gives any maximum of the density on a bond between two like atoms of a non-metal or metalloid to those atoms.", "Electrons between the atoms, as in an electride, count as an atom's unless the density has a maximum there.", "The values leave out spin–orbit coupling."], "values": {"mean_charges_e": {"Na": 0.82, "Au": -1.19, "In": 0.18}, "mean_basin_volumes_Å3": {"Na": 9.6, "Au": 29.7, "In": 26.6}}, "structure": {"cell": {"a": 4.487, "b": 10.437, "c": 7.905}, "sites": [["Na", "4c", 0, 0.0692, 0.25], ["Au", "4c", 0, 0.7837, 0.25], ["In", "8f", 0, 0.3605, 0.0522]], "relaxed_in": "r²SCAN", "starting_structure": "a calculated one from the Materials Project"}, "ground_state": {"method": "r²SCAN", "program": "our DFT code", "energy_above_hull_meV_per_atom": 0, "magnetic_order": "none"}, "run_times": {"this_property": ["Our DFT code, r²SCAN single point with Bader charges (8 atoms, 540 k-points): 18 s on 4 vCPUs (AMD EPYC)."]}}